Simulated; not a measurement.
{"formula": "K3Ca2IrO6", "space_group": "C2/m", "property": "magnetic ground state among collinear orders", "method": {"name": "r²SCAN", "program": "dft", "known_error": "On insulators without a U in our tests, it told rightly whether a magnet has a net moment or is an antiferromagnet in 124 of 135, missed measured ordered moments by 0.4 μB on average, and gave an order to 9 of 22 that really have none. Its competing phases and elements may have used any of our builds. Put on one zero, their energies agreed within 0.13 meV per atom in nine of ten, but about one magnetic run in fifty ended in another state."}, "notes": ["The moments are spins alone, and a site's is that within a sphere whose radius is about 0.4 of its atom's shortest bond. That holds only a third to three quarters of a 4d or 5d ion's spin.", "A label such as O1 counts that element's sites, in the structure's order.", "The values with spin–orbit coupling rest on a further run, with no atom moved and the spins started along c. All the others leave it out.", "The ground state's two gaps alone don't show whether spin–orbit coupling has inverted the bands.", "With spin–orbit coupling a gap in r²SCAN is usually too narrow, unless the bands are inverted, so it needn't be nearer the real one than the gap without.", "The magnetic orders were compared without spin–orbit coupling, which is strong on Ir, and can change which is lowest."], "caution": "Some of these results are doubtful; see the notes after them.", "structure": {"cell": {"a": 5.772, "b": 10.082, "c": 6.361, "beta": 107.71}, "sites": [["K", "2a", 0, 0, 0], ["K", "4g", 0, 0.3303, 0], ["Ca", "4h", 0, 0.1689, 0.5], ["Ir", "2d", 0, 0.5, 0.5], ["O", "4i", 0.2796, 0, 0.6812], ["O", "8j", 0.2107, 0.3524, 0.6876]], "relaxed_in": "r²SCAN", "starting_structure": "a calculated one from the Alexandria database"}, "values": {"magnetic_order": "antiferromagnetic", "kind_of_order_is_decided_in_this_method": true, "net_moment_μB_per_formula_unit": 0.0, "site_moments_μB": {"Ir": [0.88, -0.88], "O1": [0.2, -0.2], "O2": [0.07, -0.07]}, "with_spin_orbit": {"sizes_of_spin_moments_μB": {"Ir": 0.78, "O": {"from": 0.06, "to": 0.17}}}, "without_it_on_the_same_k_points": {"sizes_of_spin_moments_μB": {"Ir": 0.88, "O": {"from": 0.07, "to": 0.2}}}, "list_of_orders": [{"order": "the ground state's order (spins opposed in none of the Ir–Ir pairs at 5.77 Å, none at 5.81 Å and all at 6.36 Å)", "energy_meV_per_magnetic_atom": -1.7}, {"order": "spins opposed in all of the Ir–Ir pairs at 5.77 Å, half at 5.81 Å and all at 6.36 Å", "energy_meV_per_magnetic_atom": -0.6}, {"order": "parallel spins", "energy_meV_per_magnetic_atom": 0}, {"order": "spins opposed in all of the Ir–Ir pairs at 5.77 Å, half at 5.81 Å and none at 6.36 Å", "energy_meV_per_magnetic_atom": 1.2}]}, "ground_state": {"method": "r²SCAN", "program": "dft", "energy_above_hull_meV_per_atom": 24}, "notes_on_the_results": {"notes": ["By their coarse meshes of k-points, the list's energies can be several meV off.", "Spins are parallel out to 5.81 Å, and opposed in all of the Ir–Ir pairs at 6.36 Å and in all at 7.17 Å. The spins form alternating (001) layers, 6.1 Å apart.", "This is the lowest state found from eight collinear starts. The list's distances and energies, per Ir, are from rougher runs with fewer k-points, on the structure relaxed from parallel spins. With the full k-points, and relaxed only where that promised a gain, this state lies 1.7 meV per Ir below parallel spins. Relaxing this order promised next to no gain, so its structure is the one to which the parallel start relaxed. The list leaves out further states, from +3.2 up.", "Without a U, the gap in r²SCAN of a compound with moments on an open d shell can be several times too narrow.", "By the formula's charges, its Ir has four 5d electrons, and in an octahedron spin–orbit coupling usually leaves such an ion with no moment (J = 0). So the real crystal may well have no moments on Ir, and no order of them. In our tests K₂OsBr₆ and Ba₂YIrO₆ kept their moments even with the coupling, though both are really non-magnetic (Warzanowski et al., doi:10.1103/PhysRevB.108.125120, 2023; and Hammerath et al., arXiv:1707.06027, 2017)."]}}